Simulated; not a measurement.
{"formula": "YNbGa", "space_group": "P4/nmm", "property": "electric field gradients and quadrupole couplings", "method": {"name": "r²SCAN", "program": "dft", "known_error": "In our tests on 74 crystals, 83 quadrupole couplings of various elements lay typically 10% from the measured ones, and within 25% four times in five, though small ones can be far off."}, "notes": ["The gradients are for atoms at rest. Vzz is the tensor's principal value of largest size. A coupling is the size of eQVzz/h, for the isotope's tabulated quadrupole moment Q (Stone, IAEA, INDC(NDS)-0833, 2021)."], "caution": "Some of these results are doubtful; see the notes after them.", "values": {"sites": {"Y": {"Vzz_1e21_V_per_m2": -2.7, "asymmetry": 0.0}, "Nb": {"Vzz_1e21_V_per_m2": -2.77, "asymmetry": 0.0, "isotope": "93Nb", "quadrupole_coupling_size_MHz": 21.4, "highest_NQR_line_MHz": 3.57}, "Ga": {"Vzz_1e21_V_per_m2": -1.79, "asymmetry": 0.0, "Vzz_axis": "along c", "isotope": "69Ga", "quadrupole_coupling_size_MHz": 7.41, "highest_NQR_line_MHz": 3.7}}}, "structure": {"origin_choice": 2, "cell": {"a": 4.045, "c": 8.015}, "sites": [["Y", "2c", 0.25, 0.25, 0.3394], ["Nb", "2a", 0.75, 0.25, 0], ["Ga", "2c", 0.25, 0.25, 0.7534]], "relaxed_in": "r²SCAN", "starting_structure": "a calculated one from the Alexandria database"}, "ground_state": {"method": "r²SCAN", "program": "dft", "energy_above_hull_meV_per_atom": 33, "magnetic_order": "none"}, "notes_on_the_results": {"notes": ["By Löwdin's projections, Ga's p orbital along the axis of Vzz holds 0.98 electrons, and the two across it 0.86 each on average. These counts move charge from anions to cations, so they compare only between sites with like neighbours, and to about 0.03 electron. In our tests an imbalance of under 0.2 electron followed the gradient poorly.", "At Y and Nb, a coarser mesh of k-points may change the gradient by up to a quarter, or by 0.04 × 10²¹ V/m² where it is small."]}, "run_times": {"this_property": ["r²SCAN single point with electric field gradients (6 atoms, 2,800 k-points): 11 s on 16 vCPUs (AMD EPYC).", "r²SCAN single point with electric field gradients (6 atoms, 1,440 k-points): 21 s on 4 vCPUs (AMD EPYC).", "r²SCAN single point (6 atoms, 648 k-points): 12 s on 4 vCPUs (AMD EPYC).", "Together these used 5.1 vCPU-minutes."]}}